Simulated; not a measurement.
{"formula": "TiRuOsGe", "space_group": "F-43m", "property": "relaxed structure and formation energy", "method": {"name": "r²SCAN", "program": "our DFT code", "known_error": "On alloys and other crystals with few anions or none in our tests, it missed measured formation enthalpies by 0.05 eV per atom and volumes by 1.5% on average. Its competing phases and elements may have used any of our builds. Put on one zero, their energies agreed within 0.13 meV per atom in nine of ten, but about one magnetic run in fifty ended in another state."}, "notes": ["A learned potential took the relaxation's first steps, and DFT finished it. No distortion of lower symmetry was looked for, except any that an order of spins or orbitals brings, so the crystal may be unstable against one.", "The hull is built from a list of measured and predicted phases of these elements, in the same method. Most of those were relaxed by a learned potential and then loosely by DFT, which in a few left the potential's cell as it was.", "In our tests the cohesive energies of 22 transition metals missed by 0.4 eV per atom on average, and a compound carries its elements' errors in proportion.", "Our list of phases has no other structure of this formula, so none was compared.", "In an intermetallic compound, boride, carbide or silicide of a transition metal, the gap in r²SCAN can be too wide as well as too narrow."], "caution": "Some of these results are doubtful; see the notes after them.", "structure": {"cell": {"a": 6.063}, "sites": [["Ti", "4a", 0, 0, 0], ["Ru", "4c", 0.25, 0.25, 0.25], ["Os", "4d", 0.75, 0.75, 0.75], ["Ge", "4b", 0.5, 0.5, 0.5]], "relaxed_in": "r²SCAN", "before_relaxation": {"source": "a calculated one from the Alexandria database", "space_group": "F-43m", "cell": {"a": 6.107}, "sites": [["Ti", "4a", 0, 0, 0], ["Ru", "4c", 0.25, 0.25, 0.25], ["Os", "4d", 0.75, 0.75, 0.75], ["Ge", "4b", 0.5, 0.5, 0.5]]}}, "values": {"formation_energy_eV_per_atom": -0.6, "energy_above_hull_meV_per_atom": 0, "cohesive_energy_eV_per_atom": 6.35, "band_gap_eV": 0.05, "gap_is_direct": false, "least_direct_gap_eV": 0.69, "density_g_per_cm3": 12.27, "volume_Å3_per_atom": 13.93, "magnetic_order": "none", "formation_energy_with_spin_orbit_eV_per_atom": -0.585, "band_gap_with_spin_orbit_eV": 0.0, "states_at_fermi_level_with_spin_orbit_per_eV_per_atom": 0.004, "dimensions_of_bonding": 3, "is_polar": false, "nearest_neighbours_Å": {"Ru–Ge": 2.63, "Ti–Os": 2.63, "Ti–Ru": 2.63}, "neighbours": {"Ti": "4 Ru at 2.63 Å, 4 Os at 2.63 Å and 6 Ge at 3.03 Å", "Ru": "4 Ge at 2.63 Å, 4 Ti at 2.63 Å and 6 Os at 3.03 Å", "Os": "4 Ti at 2.63 Å, 4 Ge at 2.63 Å and 6 Ru at 3.03 Å", "Ge": "4 Ru at 2.63 Å, 4 Os at 2.63 Å and 6 Ti at 3.03 Å"}, "lowest_mixture_of_other_formulas": [{"formula": "Ti5Os6Ge", "space_group": "Immm", "share_of_atoms": 0.409, "formation_energy_eV_per_atom": -0.688, "structure_is_by_analogy": true}, {"formula": "Ru2TiGe", "space_group": "Fm-3m", "share_of_atoms": 0.318, "formation_energy_eV_per_atom": -0.764, "structure_is_from": "the Materials Project"}, {"formula": "Ru2Ge3", "space_group": "Pbcn", "share_of_atoms": 0.227, "formation_energy_eV_per_atom": -0.326, "structure_is_from": "the Materials Project"}, {"formula": "Os", "share_of_atoms": 0.045}], "energy_above_that_mixture_meV_per_atom": -2}, "notes_on_the_results": {"notes": ["The values with spin–orbit coupling rest on a further run, with no atom moved. All the others leave it out. In our tests on six compounds, our DFT code and VASP differed by 0.01 eV per atom on average in the coupling's effect on the formation energy. The states at the Fermi level that it has with the coupling are averaged over about 0.1 eV, and the mesh of k-points doesn't resolve so few.", "With a gap as narrow as this crystal's, r²SCAN can put the wrong valley lowest, as it does in Ge.", "The formation energy is relative to ω-Ti (lower in r²SCAN than its usual form), hcp Ru, hcp Os and diamond Ge.", "No lower state came from starting with parallel spins.", "The band gap is indirect, from Γ to X. The least direct gap lies at Γ.", "With spin–orbit coupling any gap is at most 0.03 eV."]}, "run_times": {"relaxation_and_ground_state": ["The learned potential PET-MAD, first guess at the structure, which DFT may not use (4 atoms): 11 s on 4 vCPUs (AMD EPYC).", "Our DFT code, r²SCAN single point, 6 runs (4 atoms): from 5 s (8×8×8 k-mesh, light settings) to 8 s (8×8×8 k-mesh, spin-polarised, light settings) on 4 vCPUs (Intel Xeon), summing to 41 s.", "Our DFT code, r²SCAN relaxation, 2 runs (4 atoms): 10 s (9×9×9 k-mesh, 5 steps) and 17 s (16×16×16 k-mesh, 2 steps) on 4 vCPUs (Intel Xeon).", "Our DFT code, r²SCAN single point with band energies, 3 runs (4 atoms, 9×9×9 k-mesh): from 7 s (bands at 11 k-points) to 12 s (bands at 132 k-points) on 4 vCPUs (Intel Xeon), summing to 26 s.", "Our DFT code, r²SCAN+SOC single point with band energies (4 atoms, 8×8×8 k-mesh, bands at 7 k-points): 13 s on 4 vCPUs (Intel Xeon).", "Our DFT code, r²SCAN+SOC single point with density of states (4 atoms, 14×14×14 k-mesh): 20 s on 16 vCPUs (AMD EPYC).", "Together these used 13 vCPU-minutes."]}}